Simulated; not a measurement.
{"formula": "VAsTe4", "space_group": "C2/m", "property": "electric field gradients and quadrupole couplings", "method": {"name": "r²SCAN+rVV10", "program": "dft", "known_error": "In our tests on 74 crystals, none a known magnet or with a U, 83 quadrupole couplings lay typically 10% from the measured ones, but small ones can be far off, and in four salts with nearly degenerate d orbitals Fe's Mössbauer splittings were mostly 1.6 to 3 times too large."}, "notes": ["The gradients are for atoms at rest. Vzz is the tensor's principal value of largest size. A coupling is the size of eQVzz/h, for the isotope's tabulated quadrupole moment Q (Stone, IAEA, INDC(NDS)-0833, 2021). A site's number counts its element's sites in the structure's order.", "Spin–orbit coupling is left out, which can move the gradients at and beside Te. In our tests it moved some heavy elements' by next to nothing, and Bi's in Bi₂Se₃ by over half.", "The gradients are those of the magnetic state, whose order, uneven filling of the orbitals or slight distortion can give a site a gradient or an asymmetry that the structure's symmetry forbids. Where it makes a site's atoms differ, the largest is given. An NQR line leaves out the hyperfine field of that order, which would split it.", "The remaining notes are on the crystal's structure and ground state.", "r²SCAN+rVV10 can give a metal moments that are too large, or that the real one lacks, and can choose the wrong order."], "caution": "Some of these results are doubtful; see the notes after them.", "values": {"sites": {"V": {"Vzz_1e21_V_per_m2": 5.67, "asymmetry": 0.43, "isotope": "51V", "quadrupole_coupling_size_MHz": 7.13, "highest_NQR_line_MHz": 1.5}, "As": {"Vzz_1e21_V_per_m2": -5.55, "asymmetry": 0.9, "Vzz_axis": "along b", "isotope": "75As", "quadrupole_coupling_size_MHz": 41.8, "highest_NQR_line_MHz": 23.5}, "Te1": {"Vzz_1e21_V_per_m2": -49.1, "asymmetry": 0.12}, "Te2": {"Vzz_1e21_V_per_m2": -29.0, "asymmetry": 0.4}}}, "structure": {"cell": {"a": 13.496, "b": 3.55, "c": 7.125, "beta": 98.47}, "sites": [["V", "2a", 0, 0, 0], ["As", "2d", 0, 0.5, 0.5], ["Te", "4i", 0.1253, 0, 0.3411], ["Te", "4i", 0.3781, 0, 0.1407]], "relaxed_in": "r²SCAN+rVV10", "starting_structure": "a calculated one from the Alexandria database"}, "ground_state": {"method": "r²SCAN+rVV10", "program": "dft", "energy_above_hull_meV_per_atom": 89, "magnetic_order": "ferromagnetic", "kind_of_order_is_decided_in_this_method": false}, "notes_on_the_results": {"notes": ["By Löwdin's projections, As's p orbital along the axis of Vzz holds 1.08 electrons, and the two across it 1.01 each on average. These counts move charge from anions to cations, so they compare only between sites with like neighbours, and to about 0.03 electron. In our tests an imbalance of under 0.2 electron followed the gradient poorly.", "At V, Te1 and Te2, a coarser mesh of k-points may change the gradient by up to a quarter, or by 0.04 × 10²¹ V/m² where it is small.", "Where the asymmetry is near 1, Vzz's sign and axis say little.", "The remaining notes are on the crystal's structure and ground state.", "The magnetic order is undecided, since the lowest states are too close to rank with confidence."]}, "run_times": {"this_property": ["r²SCAN+rVV10 single point with electric field gradients, 2 runs (6 atoms, spin-polarised): 70 s (1,250 k-points) and 1.9 min (2,592 k-points) on 16 vCPUs (AMD EPYC).", "r²SCAN+rVV10 single point (6 atoms, 640 k-points, spin-polarised): 50 s on 16 vCPUs (AMD EPYC).", "Together these used 63 vCPU-minutes."]}}